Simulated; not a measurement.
{"formula": "Ba2FeScAsO3", "space_group": "P4/nmm", "property": "refractive index and optical absorption", "method": {"name": "r²SCAN by independent particles, moved to HSE06's gap, without excitons, local fields, phonons or spin–orbit coupling", "program": "dft", "known_error": "We have no test on magnets, and in our tests on 54 other crystals with direct gaps over 1.2 eV, it missed the refractive index measured below the gap by 3% on average."}, "notes": ["HSE06 can hold up moments and open a false gap in a compound that is really a metal, as many with one d electron or a mixed valence are.", "The onsets share the error of HSE06's gap. In our tests on 44 magnetic insulators of 3d metals, HSE06 missed the measured gap, mostly an edge of absorption, by 0.7 eV on average, and was usually too wide.", "The remaining notes are on the crystal's structure and ground state.", "In square sheets of Fe in tetrahedra, r²SCAN gives moments that are too large, and often a gap. Real crystals with such sheets are mostly metals, with smaller moments or, as in FeSe and LiFeAs, no magnetic order.", "r²SCAN can choose the wrong magnetic order, or give one to a crystal that really has none."], "caution": "Some of these results are doubtful; see the notes after them.", "structure": {"origin_choice": 2, "cell": {"a": 4.147, "c": 16.851}, "sites": [["Ba", "2c", 0.25, 0.25, 0.1878], ["Ba", "2c", 0.25, 0.25, 0.4144], ["Fe", "2a", 0.75, 0.25, 0], ["Sc", "2c", 0.25, 0.25, 0.6889], ["As", "2c", 0.25, 0.25, 0.9198], ["O", "2c", 0.25, 0.25, 0.5718], ["O", "4f", 0.75, 0.25, 0.2914]], "relaxed_in": "r²SCAN", "starting_structure": "a calculated one from the Materials Project"}, "values": {"refractive_index_at_long_wavelengths": 2.61, "electronic_permittivity": 6.81, "refractive_index_at_589_nm": 3.16, "refractive_index_at_589_nm_by_polarisation": {"across c": 3.42, "along c": 2.57}, "birefringence_at_long_wavelengths": 0.367, "birefringence_at_589_nm": 1.301, "abbe_number": null, "onset_of_direct_absorption_at_1_per_μm_eV": 1.44, "onset_above_band_gap_eV": 0.03, "onset_of_direct_absorption_at_10_per_μm_eV": 2.23, "direct_absorption_at_589_nm_per_μm": 7.3, "efficiency_of_an_ideal_solar_cell_0.5_μm_thick_by_direct_absorption_percent": 31.2}, "ground_state": {"method": "r²SCAN", "program": "dft", "energy_above_hull_meV_per_atom": 0, "magnetic_order": "antiferromagnetic"}, "notes_on_the_results": {"notes": ["Every transition is moved up by 0.73 eV, which makes the least direct gap 1.40 eV, as in HSE06. That is also its band gap.", "The transition across r²SCAN's least direct gap is weak: its Kane energy 2|p|²/m is 0.14 eV, as a mean over polarisations (0.21 across c and 0.00 along c). The first transition at that point whose mean Kane energy is 1 eV or more lies 2.01 eV higher.", "Some polarisation reaches 1 per μm at 1.40 eV, and at 1.80 eV all of them do, a spread of 0.40 eV. By axis, it is first reached at 1.41 eV across c and 1.80 eV along c. In between, the strongest absorption falls back to 2.0 per μm, at 1.49 eV.", "Up to 8 eV, the mean ε₂, smoothed by 0.1 eV, has peaks of 1.6 at 1.7 eV, 6.9 at 2.5 eV, 3.2 at 3.9 eV and 6.2 at 7.4 eV.", "Light of 589 nm lies above the direct gap, so the index there is the real part of a complex one, which we haven't tested and which can change fast with the wavelength. The mean index doesn't rise from 656 nm to 486, where it is 2.92 and 2.41, so it has no Abbe number.", "Sunlight (AM1.5G) offers 32.8 mA/cm² above the band gap of 1.40 eV, of which a film 500 nm thick on a mirror, with no reflection at its front, absorbs 30.7. With only the radiative loss of a perfect absorber with that gap, a film's efficiency would be 31.2%. That is as uncertain as the absorption near the edge.", "The shift exceeds the gap that it corrects, so the strength of the absorption near the edge is uncertain. Where that absorption is strong, the index is uncertain too, even at long wavelengths. In a magnet one shift for all transitions is crude, and those within an ion's own shell, which colour many such crystals, are missing. Its magnetic order, with its orbitals, has less symmetry than the given structure, and so adds to any difference between polarisations. Domains, or warmth, would average that part out.", "The order of its spins splits polarisations that the given structure makes alike, so the spread of the onsets is unsure, and the birefringence may owe something to that order.", "The remaining notes are on the crystal's structure and ground state.", "In its magnetic order, a distortion strains the crystal by up to 0.5%, which is averaged out in the structure that is given."]}, "run_times": {"this_property": ["HSE06 single point with band energies (32 atoms, 25 k-points, bands at 5 k-points, spin-polarised): 75 s on 32 vCPUs (AMD EPYC).", "r²SCAN single point with independent-particle optics (32 atoms, 80 k-points, 40-point k-mesh for the optics, 354 bands, k·p interpolation between the k-points, spin-polarised): 3.0 min on 16 vCPUs (AMD EPYC).", "r²SCAN single point with independent-particle optics (32 atoms, 80 k-points, 1 k-point for the optics, 124 empty bands, spin-polarised): 2.0 min on 16 vCPUs (AMD EPYC).", "Together these used 2.0 vCPU-hours."]}}